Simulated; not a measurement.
{"material": "amorphous SiO₂/largely crystalline HfO₂ with an oxide layer of 75% W and 25% Yb", "family": "dipole layers between amorphous silica and largely crystalline hafnia", "design": {"dopant": "W", "codopant": "Yb", "share": 25}, "added_cations_1e14_per_cm2": {"W": 5.44, "Yb": 1.81}, "method": "Learned potentials made this structure. NEP89 quenched the two films, and PET-MAD relaxed them, and then, with every mass set to 25 u, melted the middle of the stack at 5000 K, held it at 3200 K for 4.5 ps, cooled it to 1400 K in 9 ps and then to 100 K, and relaxed it. r²SCAN in VASP at 420 eV (PAW, Γ point, dipole correction) then relaxed it for up to 12 steps, towards 0.12 eV/Å. Atoms tagged 0 stayed where the potentials put them, and those tagged 2 moved as one body. A threshold shift is the vacuum step of a blank, which is the same stack with a layer of HfO₂, less this stack's. The learned potential is poor for open 4f shells, so it melted Lu in place of Yb, and only the DFT relaxation tells the two apart. There Yb is trivalent, with its 4f electrons held in the core, so their levels are left out of the gap. Our DFT code has no PAW file of Eu, Gd or Yb with 4f in the core, so VASP calculated these cells. The undoped ones are our DFT code's.", "check_against_measurements": "This method missed its check: for six elements, differences between mean shifts were 0.32 V off, where 0.25 was allowed and predicting no change gives 0.44. That supports a large change's direction, and not its size. The other quantities are unchecked. No measured shift was compared for W. No measured shift was compared for Yb.", "limits": "There is no silicon channel, gate metal or fixed charge, and the layer was put at the interface by hand. The potentials have no explicit long-range electrostatics. PET-MAD's energies favour large dipoles more than r²SCAN's do, so it probably exaggerates differences between layers. The slab's free faces can set its gap. The melt's height is fixed by an assumed volume for each oxide, which the added thickness mostly repeats.", "note": "This is one small glass. Its step scatters from glass to glass by 0.6 to 1.2 V, depending on the layer, so only the mean of many is a prediction. A state's shares are of its weight inside VASP's PAW spheres, and another division would give other shares.", "zero_of_the_shifts": "The blank only adds HfO₂ to HfO₂, which should shift nothing, yet its vacuum step lies 0.26 ± 0.05 V from that of the stack with no layer, for an unknown cause. So the zero of these shifts is unsure by about that much, and those from the blank were mostly more negative than the measured ones. This layer's mean shift is negative from the blank and positive from the stack with no layer, so the calculation doesn't show which way it moves a threshold.", "threshold_shift_of_all_cells_V": {"mean": -0.183, "standard_error": 0.09, "cells": 126, "mean_from_the_stack_with_no_layer": 0.083}, "r2SCAN": {"vacuum_step_hafnia_less_silica_eV": -1.291, "slab_gap_eV": 3.151, "highest_filled_state_shares": {"O": 0.93, "Si": 0.0, "Hf": 0.03, "W": 0.03, "Yb": 0.01}, "lowest_empty_state_shares": {"O": 0.22, "Si": 0.01, "Hf": 0.05, "W": 0.72, "Yb": 0.01}, "threshold_shift_V": -0.078, "largest_force_left_eV_per_angstrom": 0.512, "dopants": {"W": {"effective_coordination_number": 4.67, "oxygen_bond_angstrom": 1.858, "share_of_its_oxygens_on_Si": 0.3, "share_of_its_oxygens_on_Hf": 0.47}, "Yb": {"effective_coordination_number": 5.53, "oxygen_bond_angstrom": 2.229, "share_of_its_oxygens_on_Si": 0.17, "share_of_its_oxygens_on_Hf": 0.58}}, "Si_O_Si_bridges": 43, "oxygens_on_one_Si": 10, "O_O_bonds": 0}, "structure_from_the_learned_potentials": {"cell_angstrom": [10.5, 10.5, 30.0], "elements": "O O Si O O O O Si Si O O Si O O O Si O O Si Si Si O O Si O O O Si O O Si Si O O O O O Si Si O O O Si Si O O Si O O Si O O O O O O O O O Si O Si Si O O O O Si Si O O Si Hf O O O Hf Hf O O O Hf O Hf O Hf Hf O O Hf Hf O O O O Hf O O O O Hf Hf O Hf Hf O O O O O O O O O Hf Hf Hf Hf O O O O O Hf O O Hf O O O O Hf O O O Hf Hf O O O Hf O O O O O O O O O O W O W O O W O O O Yb W W W Yb O O O O O O O O", "tags": "10001011101011000110110111110011001110110101000100010101111001010000100011221212111121222222212221121212211211221112122212211111111212221122122111111111111111111111111111111", "positions_angstrom": [[10.342, 2.835, 12.982], [0.514, 7.755, 7.917], [7.578, 5.099, 5.955], [5.448, 2.96, 7.309], [1.696, 9.394, 12.353], [6.96, 9.418, 5.738], [8.011, 6.601, 11.504], [0.695, 4.048, 12.423], [3.122, 0.259, 9.489], [1.35, 4.02, 5.371], [3.888, 0.565, 12.64], [0.034, 3.964, 6.355], [2.139, 0.786, 10.713], [4.268, 8.449, 12.675], [3.249, 5.728, 5.601], [6.077, 6.374, 8.209], [7.47, 6.648, 5.381], [9.844, 6.262, 9.643], [2.323, 0.353, 12.294], [3.808, 7.034, 6.365], [6.877, 2.671, 10.976], [8.804, 9.815, 16.64], [5.039, 7.69, 5.536], [1.744, 0.936, 15.211], [1.765, 3.892, 11.214], [7.804, 1.872, 12.111], [5.483, 1.864, 11.037], [6.598, 5.836, 11.32], [6.71, 7.757, 7.642], [0.316, 5.029, 7.547], [7.898, 0.846, 9.068], [5.048, 0.356, 11.555], [4.504, 6.445, 7.739], [2.979, 3.756, 7.442], [5.426, 9.148, 16.825], [4.406, 10.087, 10.262], [10.09, 5.165, 12.064], [4.164, 3.02, 8.266], [9.59, 6.451, 11.228], [7.496, 5.259, 17.376], [4.05, 3.232, 5.118], [1.946, 5.852, 9.366], [5.555, 2.891, 5.703], [0.881, 8.185, 13.017], [9.461, 0.794, 8.549], [3.743, 1.508, 8.675], [9.966, 0.881, 7.02], [7.572, 2.381, 9.539], [0.534, 10.145, 6.707], [2.902, 4.169, 5.851], [2.411, 9.718, 8.446], [6.084, 6.208, 9.817], [6.595, 4.036, 5.191], [6.87, 4.21, 11.378], [0.008, 2.388, 6.743], [6.331, 10.192, 12.282], [7.615, 8.631, 14.606], [3.401, 5.836, 11.595], [10.419, 7.685, 11.819], [0.559, 6.25, 8.558], [9.084, 4.483, 5.79], [7.834, 0.178, 11.928], [1.488, 8.949, 7.361], [3.995, 3.987, 9.641], [8.576, 0.774, 6.21], [6.12, 1.372, 5.528], [6.996, 5.216, 7.49], [7.029, 0.372, 6.464], [2.821, 4.905, 10.406], [2.605, 8.134, 6.475], [6.599, 0.377, 8.088], [6.583, 7.89, 6.018], [1.712, 2.052, 19.507], [3.038, 8.924, 20.964], [6.538, 5.449, 24.874], [1.619, 0.201, 23.068], [4.452, 3.728, 20.723], [2.73, 8.948, 23.35], [7.125, 2.48, 17.359], [9.396, 3.699, 22.869], [5.539, 8.931, 20.781], [1.774, 5.33, 19.6], [3.25, 8.763, 17.835], [9.698, 3.686, 20.806], [4.096, 1.951, 24.838], [1.771, 8.702, 19.321], [0.144, 0.198, 24.455], [4.149, 0.202, 22.874], [9.344, 1.95, 24.829], [2.733, 1.951, 23.358], [7.98, 5.448, 23.346], [9.343, 5.454, 24.825], [6.54, 8.944, 24.874], [5.566, 1.97, 20.898], [1.287, 1.949, 24.882], [5.395, 0.195, 24.459], [4.146, 3.698, 22.874], [1.663, 5.171, 16.763], [8.325, 3.738, 19.388], [6.865, 3.696, 23.067], [4.465, 7.19, 20.688], [5.393, 7.196, 24.452], [0.573, 3.747, 19.252], [5.394, 3.697, 24.46], [7.982, 1.948, 23.351], [0.319, 8.839, 20.991], [3.035, 5.446, 21.23], [1.616, 3.699, 23.068], [5.598, 5.528, 20.905], [0.698, 7.036, 19.233], [9.394, 7.198, 22.862], [6.866, 0.197, 23.064], [1.529, 4.598, 13.831], [0.672, 9.105, 17.536], [7.037, 2.078, 19.416], [0.141, 3.699, 24.457], [4.451, 7.197, 17.227], [2.73, 5.45, 23.352], [1.286, 5.451, 24.876], [9.398, 0.202, 22.867], [9.03, 10.047, 12.74], [4.144, 7.196, 22.868], [6.539, 1.945, 24.878], [4.479, 0.241, 20.686], [8.258, 1.826, 21.138], [3.304, 6.687, 19.02], [9.761, 0.117, 20.857], [8.288, 5.46, 21.248], [0.25, 0.445, 15.644], [3.066, 3.657, 19.287], [0.316, 1.948, 21.003], [0.141, 7.198, 24.449], [8.279, 9.075, 21.159], [1.613, 7.199, 23.057], [4.096, 8.946, 24.824], [7.98, 8.947, 23.344], [7.167, 5.482, 19.515], [8.805, 0.24, 18.97], [6.864, 7.198, 23.057], [1.288, 8.945, 24.874], [9.718, 7.157, 20.782], [9.345, 8.949, 24.819], [4.094, 5.451, 24.829], [0.331, 5.417, 21.096], [4.862, 1.529, 16.657], [0.538, 1.722, 17.723], [2.885, 0.046, 15.954], [7.945, 10.382, 10.347], [8.364, 7.158, 19.296], [1.706, 1.081, 13.611], [5.794, 7.16, 18.784], [8.915, 9.707, 14.694], [2.04, 7.133, 13.451], [6.398, 4.045, 16.729], [9.889, 3.846, 15.616], [6.861, 3.924, 15.012], [10.233, 0.094, 17.594], [10.459, 8.608, 14.304], [2.036, 2.491, 15.736], [4.241, 6.943, 15.025], [7.119, 8.956, 19.294], [4.293, 0.023, 17.275], [1.129, 4.064, 15.536], [3.95, 6.886, 13.198], [8.554, 2.813, 14.077], [8.204, 0.911, 14.695], [5.863, 0.292, 18.964], [5.668, 6.186, 12.592], [3.362, 0.611, 18.897], [3.025, 1.853, 21.187], [5.838, 3.771, 19.127], [0.844, 0.078, 19.432], [4.871, 5.075, 16.888]]}, "structure_after_r2SCAN": {"cell_angstrom": [10.5, 10.5, 30.0], "elements": "O O Si O O O O Si Si O O Si O O O Si O O Si Si Si O O Si O O O Si O O Si Si O O O O O Si Si O O O Si Si O O Si O O Si O O O O O O O O O Si O Si Si O O O O Si Si O O Si Hf O O O Hf Hf O O O Hf O Hf O Hf Hf O O Hf Hf O O O O Hf O O O O Hf Hf O Hf Hf O O O O O O O O O Hf Hf Hf Hf O O O O O Hf O O Hf O O O O Hf O O O Hf Hf O O O Hf O O O O O O O O O O W O W O O W O O O Yb W W W Yb O O O O O O O O", "tags": "10001011101011000110110111110011001110110101000100010101111001010000100011221212111121222222212221121212211211221112122212211111111212221122122111111111111111111111111111111", "positions_angstrom": [[10.167, 2.864, 12.997], [0.514, 7.755, 7.917], [7.578, 5.099, 5.955], [5.448, 2.96, 7.309], [1.561, 9.546, 12.625], [6.96, 9.418, 5.738], [8.071, 6.583, 11.498], [0.625, 3.98, 12.402], [3.167, 0.232, 9.452], [1.35, 4.02, 5.371], [3.914, 0.399, 12.602], [0.034, 3.964, 6.355], [2.152, 0.695, 10.662], [4.21, 8.382, 12.238], [3.249, 5.728, 5.601], [6.077, 6.374, 8.209], [7.47, 6.648, 5.381], [9.803, 6.225, 9.58], [2.341, 0.38, 12.243], [3.808, 7.034, 6.365], [6.954, 2.59, 11.088], [9.108, 9.318, 16.4], [5.039, 7.69, 5.536], [1.95, 1.051, 14.935], [1.691, 3.77, 11.173], [7.862, 1.7, 12.184], [5.536, 1.808, 11.138], [6.689, 5.767, 11.287], [6.71, 7.757, 7.642], [0.316, 5.029, 7.547], [7.904, 0.816, 9.076], [5.087, 0.264, 11.528], [4.504, 6.445, 7.739], [2.979, 3.756, 7.442], [5.716, 9.22, 16.108], [4.473, 10.078, 10.178], [10.216, 5.245, 12.028], [4.164, 3.02, 8.266], [9.642, 6.465, 11.164], [7.622, 5.048, 16.762], [4.05, 3.232, 5.118], [1.92, 5.812, 9.377], [5.555, 2.891, 5.703], [0.873, 8.137, 12.913], [9.461, 0.794, 8.549], [3.743, 1.508, 8.675], [9.966, 0.881, 7.02], [7.604, 2.322, 9.621], [0.534, 10.145, 6.707], [2.902, 4.169, 5.851], [2.411, 9.718, 8.446], [6.129, 6.156, 9.804], [6.595, 4.036, 5.191], [6.952, 4.152, 11.39], [0.008, 2.388, 6.743], [6.339, 10.037, 12.232], [7.457, 8.054, 14.444], [3.398, 5.676, 11.528], [10.548, 7.734, 11.577], [0.559, 6.25, 8.558], [9.084, 4.483, 5.79], [7.841, 0.031, 11.898], [1.488, 8.949, 7.361], [3.974, 3.935, 9.642], [8.576, 0.774, 6.21], [6.12, 1.372, 5.528], [6.996, 5.216, 7.49], [7.029, 0.372, 6.464], [2.743, 4.777, 10.366], [2.605, 8.134, 6.475], [6.599, 0.377, 8.088], [6.583, 7.89, 6.018], [2.103, 1.932, 18.93], [3.473, 8.798, 20.414], [6.993, 5.309, 24.232], [2.074, 0.061, 22.426], [4.849, 3.566, 20.091], [3.185, 8.808, 22.708], [7.69, 2.322, 16.718], [9.851, 3.56, 22.228], [5.973, 8.833, 20.146], [2.156, 5.211, 18.967], [3.781, 8.876, 17.46], [10.097, 3.559, 20.178], [4.55, 1.811, 24.196], [2.186, 8.52, 18.793], [0.598, 0.058, 23.813], [4.604, 0.062, 22.232], [9.799, 1.811, 24.188], [3.188, 1.811, 22.717], [8.435, 5.308, 22.704], [9.798, 5.314, 24.184], [6.994, 8.804, 24.233], [6.011, 1.825, 20.231], [1.742, 1.809, 24.24], [5.849, 0.056, 23.817], [4.601, 3.558, 22.233], [1.919, 5.224, 16.687], [8.682, 3.618, 18.789], [7.32, 3.557, 22.425], [4.899, 7.088, 20.087], [5.848, 7.056, 23.81], [0.962, 3.621, 18.649], [5.849, 3.557, 23.818], [8.436, 1.808, 22.71], [0.747, 8.692, 20.397], [3.472, 5.32, 20.593], [2.071, 3.559, 22.427], [5.997, 5.361, 20.176], [1.053, 6.908, 18.661], [9.848, 7.058, 22.221], [7.321, 0.058, 22.423], [1.568, 4.524, 13.749], [1.173, 8.935, 16.957], [7.521, 1.908, 18.746], [0.596, 3.559, 23.816], [4.771, 7.218, 16.724], [3.185, 5.311, 22.71], [1.74, 5.312, 24.234], [9.852, 0.063, 22.225], [8.991, 9.714, 12.629], [4.599, 7.056, 22.226], [6.993, 1.805, 24.236], [4.904, 0.132, 20.076], [8.702, 1.706, 20.516], [3.625, 6.717, 18.467], [10.204, -0.024, 20.265], [8.705, 5.332, 20.607], [0.469, 0.384, 15.237], [3.442, 3.534, 18.699], [0.737, 1.812, 20.407], [0.596, 7.058, 23.808], [8.727, 8.901, 20.534], [2.068, 7.059, 22.416], [4.551, 8.807, 24.183], [8.435, 8.808, 22.702], [7.564, 5.357, 18.836], [9.156, 0.106, 18.466], [7.319, 7.058, 22.415], [1.742, 8.806, 24.233], [10.11, 7.008, 20.157], [9.8, 8.81, 24.178], [4.549, 5.312, 24.188], [0.741, 5.273, 20.48], [5.219, 1.752, 16.241], [0.655, 1.587, 17.342], [3.167, 0.173, 15.56], [7.947, 10.298, 10.307], [8.75, 6.995, 18.658], [1.877, 1.443, 13.383], [6.186, 7.088, 18.178], [8.725, 9.19, 14.507], [2.064, 7.104, 13.258], [6.425, 3.784, 16.315], [10.035, 3.778, 15.634], [6.826, 3.587, 14.564], [10.612, -0.14, 17.087], [10.334, 8.196, 14.168], [2.19, 2.539, 15.645], [4.297, 6.998, 14.765], [7.57, 8.833, 18.647], [4.72, 0.105, 16.742], [1.249, 4.102, 15.493], [3.956, 6.852, 12.936], [8.61, 2.388, 14.368], [8.021, 0.387, 14.612], [6.237, 0.155, 18.278], [5.694, 6.145, 12.497], [3.778, 0.674, 18.367], [3.457, 1.758, 20.601], [6.183, 3.523, 18.401], [1.272, -0.09, 18.837], [5.034, 5.005, 16.425]]}, "run_times": ["melt and quench of 2 cells with the learned potential PET-MAD, 64 runs (173 atoms): 2,274 to 6,916 s each on 4 vCPUs (AMD EPYC, Intel Xeon).", "r²SCAN relaxation in VASP, 128 runs (173 atoms): 1,358 to 14,206 s each on 16 vCPUs (AMD EPYC, Intel Xeon).", "HSE06 single point in VASP, 4 runs (173 atoms): 2,264 to 3,886 s each on 16 vCPUs (AMD EPYC, Intel Xeon)."]}